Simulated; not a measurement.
{"formula": "Ba6Ge2F", "space_group": "P2_1/c", "property": "band gap", "method": {"name": "HSE06, without phonons or spin–orbit coupling", "program": "dft", "known_error": "In our tests HSE06 left no gap in two magnets that are measured to have one of about 1 eV or more."}, "notes": ["The calculation keeps the crystal's symmetry, so it could miss a gap that needs orbitals or charges to order, or atoms to pair.", "The remaining notes are on the crystal's structure and ground state.", "r²SCAN can give a metal moments that are too large, or that the real one lacks, and can choose the wrong order."], "caution": "The crystal's structure or ground state is in some doubt; see the notes after the results.", "values": {"band_gap_eV": 0.0}, "structure": {"cell": {"a": 7.549, "b": 9.126, "c": 12.613, "beta": 125.42}, "sites": [["Ba", "4e", 0.1277, 0.0393, 0.2504], ["Ba", "4e", 0.2136, 0.6826, 0.0658], ["Ba", "4e", 0.3935, 0.159, 0.0617], ["Ge", "4e", 0.3027, 0.1204, 0.7458], ["F", "2a", 0, 0, 0]], "relaxed_in": "r²SCAN", "starting_structure": "a calculated one from the Alexandria database"}, "ground_state": {"method": "r²SCAN", "program": "dft", "energy_above_hull_meV_per_atom": 87, "band_gap_eV": 0.0, "magnetic_order": "ferromagnetic", "kind_of_order_is_decided_in_this_method": false}, "notes_on_the_results": {"notes": ["Neither spin has a gap at the Fermi level in HSE06.", "The remaining notes are on the crystal's structure and ground state.", "The magnetic order is undecided, since the lowest states are too close to rank with confidence."]}, "run_times": {"this_property": ["HSE06 single point with band energies (18 atoms, 12 k-points, bands at 11 k-points, spin-polarised): 65 s on 32 vCPUs (Intel Xeon)."]}}